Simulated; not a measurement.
{"formula": "EuAu2In4", "space_group": "Pnma", "property": "altermagnetism and spin splitting", "method": {"name": "r²SCAN", "program": "dft", "known_error": "Its classing of a given order agreed with a second analysis for all 137 antiferromagnets in our tests, so it is as sure as the calculated order and structure."}, "notes": ["These values belong to the calculated collinear order, which may well not be the real one, and another order would have others.", "The values leave out spin–orbit coupling.", "The remaining notes are on the crystal's structure and ground state.", "r²SCAN puts Eu's filled 4f levels too high, which narrows the gap of a compound of divalent Eu or closes it, and its volume can be 5% too small.", "r²SCAN can choose the wrong magnetic order in a metal."], "caution": "Some of these results are doubtful; see the notes after them.", "structure": {"cell": {"a": 18.598, "b": 4.641, "c": 7.574}, "sites": [["Eu", "4c", 0.1429, 0.25, 0.033], ["Au", "4c", 0.2168, 0.25, 0.5396], ["Au", "4c", 0.4611, 0.25, 0.748], ["In", "4c", 0.0658, 0.25, 0.4827], ["In", "4c", 0.3114, 0.25, 0.2413], ["In", "4c", 0.3141, 0.25, 0.8338], ["In", "4c", 0.4649, 0.25, 0.3628]], "relaxed_in": "r²SCAN", "starting_structure": "a measured one from the Crystallography Open Database"}, "values": {"is_altermagnet": false, "largest_spin_moment_within_a_sphere_μB": 6.87, "best_other_order_less_best_altermagnet_meV_per_magnetic_atom": -3.1}, "ground_state": {"method": "r²SCAN", "program": "dft", "energy_above_hull_meV_per_atom": 0, "magnetic_order": "antiferromagnetic", "kind_of_order_is_decided_in_this_method": false}, "notes_on_the_results": {"notes": ["In the calculated order, spins are opposed in all of the Eu–Eu pairs at 4.64 Å and in half at 5.82 Å. The real crystal's pattern can be another.", "It isn't an altermagnet, since a translation takes one spin's atoms to the other's, which makes the two spins' bands the same at every k-point. Of the orders that were searched, the best altermagnet lies within 4 meV per Eu of it, which is too close to rank. That compares the best order of each sort on the structure and k-points of the search's rougher runs, and so leaves out what each gains by relaxing.", "The remaining notes are on the crystal's structure and ground state.", "The magnetic order is undecided, since the lowest states are too close to rank with confidence."]}}